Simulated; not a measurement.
{"formula": "Rb4Np3PuSe8", "space_group": "R-3m", "property": "magnetic ground state among collinear orders", "method": {"name": "r²SCAN+rVV10", "program": "dft", "known_error": "On compounds of Ce, Yb and the actinides in our tests, it told rightly whether a magnet has a net moment or is an antiferromagnet in 29 of 41, and gave moments to 30 of 43 that have no magnetic order."}, "notes": ["The moments are spins alone, and a site's is that within a sphere whose radius is about 0.4 of its atom's shortest bond.", "A label such as Se1 counts that element's sites, in the structure's order.", "The values with spin–orbit coupling rest on a further run, with no atom moved and the spins started along c. All the others leave it out. A small change in an actinide's spin doesn't show that the coupling matters little.", "A partly filled 5f shell has several states in r²SCAN, and a calculation can end in one that is up to 0.1 eV per atom above the lowest, with another gap and another ranking of the magnetic orders.", "The moments on neptunium and plutonium are the spins alone, without the orbital moment, which opposes the spin and is usually as large or larger. The real moments on neptunium and plutonium, and their order, may be quite different, or they may vanish. With five 5f electrons plutonium's real moment is about 1 μB at most, and with six it is zero, so a larger spin here doesn't mean a larger real moment.", "r²SCAN puts the filled 5f levels of neptunium and plutonium too high and the empty ones too low, so the real gap may be much wider than r²SCAN's."], "caution": "Some of these results are doubtful; see the notes after them.", "structure": {"cell": {"a": 8.653, "c": 23.642}, "sites": [["Rb", "3a", 0, 0, 0], ["Rb", "9e", 0.5, 0, 0], ["Np", "9d", 0.5, 0, 0.5], ["Pu", "3b", 0, 0, 0.5], ["Se", "6c", 0, 0, 0.234], ["Se", "18h", 0.1668, 0.8332, 0.0998]], "relaxed_in": "r²SCAN+rVV10", "starting_structure": "a calculated one from the Alexandria database"}, "values": {"magnetic_order": "ferromagnetic", "kind_of_order_is_decided_in_this_method": false, "net_moment_μB_per_formula_unit": 17.0, "magnetisation_T": 0.39, "site_moments_μB": {"Np": 3.75, "Pu": 4.89, "Se1": -0.04, "Se2": -0.06}, "with_spin_orbit": {"sizes_of_spin_moments_μB": {"Np": 3.6, "Pu": 4.72}, "net_spin_moment_μB_per_formula_unit": 16.49}, "without_it_on_the_same_k_points": {"sizes_of_spin_moments_μB": {"Np": 3.75, "Pu": 4.89}, "net_spin_moment_μB_per_formula_unit": 17.0}, "list_of_orders_from_another_structure_or_filling": [{"order": "spins opposed in 2/3 of the Np–Np pairs at 4.32 Å, 1/3 of the Np–Pu pairs at 4.32 Å and 2/3 of the Np–Np pairs at 8.29 Å", "energy_meV_per_magnetic_atom": -179}, {"order": "spins opposed in 2/3 of the Np–Np pairs at 4.32 Å, 2/3 of the Np–Pu pairs at 4.32 Å and 1/3 of the Np–Np pairs at 8.29 Å", "energy_meV_per_magnetic_atom": -178}, {"order": "spins opposed in 2/3 of the Np–Np pairs at 4.32 Å, 2/3 of the Np–Pu pairs at 4.32 Å and 2/3 of the Np–Np pairs at 8.29 Å", "energy_meV_per_magnetic_atom": -175}, {"order": "Np opposed to Pu (spins opposed in none of the Np–Np pairs at 4.32 Å, all of the Np–Pu pairs at 4.32 Å and none of the Np–Np pairs at 8.29 Å)", "energy_meV_per_magnetic_atom": -114}, {"order": "parallel spins", "energy_meV_per_magnetic_atom": 0}]}, "ground_state": {"method": "r²SCAN+rVV10", "program": "dft", "energy_above_hull_meV_per_atom": 0}, "notes_on_the_results": {"notes": ["Opposed spins lay about as low or lower in the rougher runs, and that order may not have been relaxed in the structure by which parallel spins then gained, so the kind of order isn't decided.", "By their coarse meshes of k-points, the list's energies can be several meV off.", "This is the lowest state found from eight collinear starts. The list's distances and energies, per Np or Pu atom, are from rougher runs with fewer k-points, on the structure to which parallel spins first relaxed. With the two compared states relaxed and with the full k-points, the best other state lies 13.8 meV per Np or Pu atom higher. The list leaves out further states, from −157 up. In the list, the states at −114 and 0 are metals.", "Parallel spins gain 198 meV per Np or Pu atom by a distortion that changes the crystal's symmetry, to which an opposed order led, and the comparison allows for that. Much of that gain may come from another filling of the f orbitals, and not from the atoms' moves.", "A distortion to a lower symmetry strains the crystal by up to 0.2%, which is averaged out in the structure that is given.", "The list is from before parallel spins gained 198 meV per Np or Pu atom, so its differences hold much of that gain, and aren't couplings of the spins."]}}